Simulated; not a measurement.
{"formula": "RbSiTe3", "space_group": "P-1", "property": "electric field gradients and quadrupole couplings", "method": {"name": "r²SCAN+rVV10", "program": "dft", "known_error": "In our tests on 74 crystals, 83 quadrupole couplings of various elements lay typically 10% from the measured ones, and within 25% four times in five, though small ones can be far off."}, "notes": ["The gradients are for atoms at rest. Vzz is the tensor's principal value of largest size. A coupling is the size of eQVzz/h, for the isotope's tabulated quadrupole moment Q (Stone, IAEA, INDC(NDS)-0833, 2021). A site's number counts its element's sites in the structure's order.", "Spin–orbit coupling is left out, which can move the gradients at and beside Te. In our tests it moved some heavy elements' by next to nothing, and Bi's in Bi₂Se₃ by over half.", "The remaining notes are on the crystal's structure and ground state.", "The crystal lies 13 meV per atom above another structure of this formula, one built by analogy with a form of CsSiTe₃, in space group Cc.", "The gap in r²SCAN+rVV10 is typically 20 to 30% too narrow, by our tests."], "structure": {"cell": {"a": 7.273, "b": 7.912, "c": 7.704, "alpha": 104.04, "beta": 101.67, "gamma": 114.87}, "sites": [["Rb", "2i", 0.223, 0.3283, 0.1985], ["Si", "2i", 0.1473, 0.8841, 0.4422], ["Te", "2i", 0.2149, 0.6705, 0.6164], ["Te", "2i", 0.2543, 0.2204, 0.6909], ["Te", "2i", 0.2976, 0.8853, 0.1835]], "relaxed_in": "r²SCAN+rVV10", "starting_structure": "a calculated one from the Alexandria database"}, "values": {"sites": {"Rb": {"Vzz_1e21_V_per_m2": 1.9, "asymmetry": 0.48, "Vzz_axis": "at 87° to its shortest bond (to Te)", "isotope": "87Rb", "quadrupole_coupling_size_MHz": 6.15, "highest_NQR_line_MHz": 3.19}, "Si": {"Vzz_1e21_V_per_m2": -2.15, "asymmetry": 0.51}, "Te1": {"Vzz_1e21_V_per_m2": -70.0, "asymmetry": 0.54}, "Te2": {"Vzz_1e21_V_per_m2": -51.0, "asymmetry": 0.62}, "Te3": {"Vzz_1e21_V_per_m2": 47.6, "asymmetry": 0.42}}}, "ground_state": {"method": "r²SCAN+rVV10", "program": "dft", "energy_above_hull_meV_per_atom": 13, "magnetic_order": "none"}, "run_times": {"this_property": ["r²SCAN+rVV10 single point with electric field gradients (10 atoms, 120 k-points): 14 s on 16 vCPUs (Intel Xeon)."]}}